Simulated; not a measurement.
{"formula": "La2CuAgAs2O2", "space_group": "P-4m2", "property": "optical response and colour of a metal", "method": {"name": "r²SCAN", "program": "dft", "known_error": "In our tests on 21 metals, its reflectance near 633 nm missed the measured one by 4 percentage points in the median, but by 19 to 28 in copper, TiN and AuAl₂, and in an earlier test by 38 in VN."}, "notes": ["The spectrum is that of independent particles, without local fields or spin–orbit coupling. The free electrons' damping isn't calculated, but taken as 0.1 eV. The transitions between bands are smeared by 0.1 eV, and their lifetimes, which would smooth peaks and dips, are left out.", "A reflectance is a flat surface's at normal incidence, and the colour is that of its mirror reflection in daylight. They and ε are means over polarisations. The film is free-standing and has that mean ε, and the sunlight is AM1.5G. The sphere is far smaller than the wavelength, and a value for a range is a mean over photon energy.", "r²SCAN misplaces the f levels of La, so the transitions from or to them are unreliable.", "The lowest plasmon is taken as the first energy at which ε₁ rises through zero with an ε₂ under 2, or under 5 if that zero is sharp. The strongest peak of energy loss can lie far higher.", "The remaining notes are on the crystal's structure and ground state.", "r²SCAN binds monovalent Cu in oxides too weakly against divalent Cu and the metal, by about 0.1 eV for each Cu atom in our test against measurement. So it makes Cu₂O unstable against CuO and Cu, though the real one is stable."], "values": {"unscreened_plasma_energy_of_free_electrons_eV": 2.98, "least_unscreened_plasma_energy_over_polarisations_eV": 1.09, "polarisation_of_plasmon_and_onset": "across c", "lowest_plasmon_eV": 1.48, "interband_onset_eV": null, "width_of_clear_window_above_plasmon_eV": 0.65, "reflectance_percent": {"450 nm": 31, "550 nm": 27, "633 nm": 21, "650 nm": 20}, "permittivity_at_633_nm": {"ε1": 7.8, "ε2": 1.7}, "interband_ε2": {"0.5 eV": 18, "0.75 eV": 11, "1 eV": 1.3, "1.25 eV": 0.91, "1.5 eV": 1.1, "2 eV": 1.9, "3 eV": 8.3, "5 eV": 4.7}, "colour_CIELAB": {"L*": 58, "a*": -1, "b*": -7, "C*": 7}, "sunlight_absorbed_by_an_opaque_piece_percent": 62, "daylight_through_a_10_nm_film_percent": 63, "width_of_hyperbolic_range_eV": 0.66, "absorption_of_a_small_sphere_in_water_um2_per_um3": {"400 to 700 nm": 4.9, "700 to 1350 nm": 15}, "mean_interband_ε2_from_800_to_2500_nm": 5.7}, "structure": {"cell": {"a": 4.149, "c": 8.79}, "sites": [["La", "2g", 0, 0.5, 0.3646], ["Cu", "1a", 0, 0, 0], ["Ag", "1b", 0.5, 0.5, 0], ["As", "2g", 0, 0.5, 0.8331], ["O", "1c", 0.5, 0.5, 0.5], ["O", "1d", 0, 0, 0.5]], "relaxed_in": "r²SCAN", "starting_structure": "a calculated one from the Open Quantum Materials Database"}, "ground_state": {"method": "r²SCAN", "program": "dft", "energy_above_hull_meV_per_atom": 62, "magnetic_order": "none"}, "notes_on_the_results": {"notes": ["The free electrons' plasma energy is 2.98 eV (3.6 across c and 1.1 along c). The plasmon is given for light polarised across c, where the crystal conducts best. With the transitions between bands, the lowest plasmon lies at 1.48 eV, where that polarisation's ε₁ rises through zero and ε₂, with the free electrons' part, is 0.69. By axis, the lowest plasmons are: 1.48 eV across c and none under 8 eV (a zero at 0.18 eV is too damped) along c.", "Up to 8 eV, the mean ε₂ of the transitions between bands has local peaks of 4.3 at 2.3 eV, 13 at 3.3 eV and 8.2 at 6.1 eV. For light polarised across c, the ε₂ of the transitions between bands is already over 1 at 0.3 eV, the lowest energy that is looked at, so no onset is given. But it falls under 1 higher up. Counting only energies below 5 eV, it stays there longest from 1.00 eV, and that stretch ends at 2.13 eV. It stays under 1 from the plasmon up to 2.13 eV, which is a clear window of 0.65 eV.", "At 633 nm, by axis, ε is 5.3 + 0.41i across c and 13 + 4.3i along c. Depending on the polarisation, it reflects 15% across c and 33% along c, a contrast of 18 points.", "Between 0.5 and 5 eV, a small sphere of it in water absorbs with its most prominent peak at 1.28 eV, where its cross-section for each volume is 104 μm² per μm³ and ε is −3.5 + 0.88i for the polarisation that absorbs most. The sphere's plasmon needs ε₁ near −3.5 and a small ε₂.", "From 0.77 eV to 1.43 eV the crystal is hyperbolic: ε₁ is negative for one polarisation and positive for another, and in both larger in size than ε₂. The loss matters least at 1.27 eV, where ε is −3.7 + 0.90i across c and 9.0 + 2.3i along c. Its lower end is set by the positive ε₁, and just beyond it ε is 4.1 + 4.3i along c. Its upper end is set by the negative ε₁, and just beyond it ε is −0.58 + 0.72i across c."]}, "run_times": {"this_property": ["r²SCAN single point with independent-particle optics (8 atoms, 384 k-points, 192-point k-mesh for the optics, 121 bands, k·p interpolation between the k-points): 50 s on 4 vCPUs (AMD EPYC)."]}}